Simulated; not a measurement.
{"formula": "SnTe2", "space_group": "Pbca", "property": "orbital make-up of the electronic states", "method": {"name": "r²SCAN+rVV10, with Löwdin's projections of the states", "program": "our DFT code", "known_error": "In our tests on 61 crystals, our DFT code and VASP agreed within 0.05 eV on a centre and 1 point on a share nine times in ten, but another choice of orbitals often changes a share by 10 to 60% of itself, and typically moves a centre by 0.1 eV, or by 0.3 for an early metal's d and 0.7 for a metal's p."}, "notes": ["Our DFT code projects the states on free atoms' orbitals, made orthogonal by Löwdin's method, and our own script averages over energy, so counts and shares are approximate.", "A shell's centre is the mean energy of the middle 80% of its filled states, over all its element's atoms, and its marks are the means around their 10% and 90% points. Its count includes its share of the bonds, so a formally empty shell has one too.", "Energies are from the Fermi level, and states are counted down to −17 eV. A shell may have gaps between its marks, so its centre is a mean and needn't be a level. Weight in a distant band can pull a mark far out, and the centre too.", "Densities of states are of both spins, and are converged to about 5%, except beside narrow peaks and in dips. Those at the Fermi level are averaged over about 0.1 eV, so beside a steep edge they take in its tail.", "The rest of the states lies in shells that aren't named, such as most elements' outer s, or in no orbital, as between the atoms.", "These states are calculated without spin–orbit coupling, which would split Sn 5p and Te 5p.", "The remaining notes are on the crystal's structure and ground state.", "The crystal's structure is within 0.1 Å of space group Pa-3."], "values": {"filled_shells": {"Sn 5s": {"electrons_per_atom": 1.9, "centre_eV": -6.71, "lower_mark_eV": -9.6, "upper_mark_eV": -1.4}, "Sn 5p": {"electrons_per_atom": 2.0, "centre_eV": null, "lower_mark_eV": null, "upper_mark_eV": -1.9}, "Te 5s": {"electrons_per_atom": 1.8, "centre_eV": -12.15, "lower_mark_eV": -13.5, "upper_mark_eV": -8.4}, "Te 5p": {"electrons_per_atom": 4.2, "centre_eV": -3.6, "lower_mark_eV": -6.6, "upper_mark_eV": -1.5}}, "states_at_the_fermi_level_per_eV_per_atom": 0.17, "mean_states_per_eV_per_atom_in_ranges_from_the_fermi_level": {"−1.5 to 0 eV": 0.27, "−0.3 to 0 eV": 0.066, "0 to 0.3 eV": 0.83, "0 to 1.5 eV": 0.58}, "shares_at_the_fermi_level_percent": {"Te 5p": 65, "Sn 5p": 19, "Te 5s": 7, "Sn 5s": 4, "the rest": 5}, "states_at_the_fermi_level_per_eV_per_atom_of_its_element": {"Sn 5s": 0.019, "Sn 5p": 0.093, "Te 5s": 0.017, "Te 5p": 0.16}}, "structure": {"cell": {"a": 7.51, "b": 7.566, "c": 7.558}, "sites": [["Sn", "4a", 0, 0, 0], ["Te", "8c", 0.1047, 0.1069, 0.3932]], "relaxed_in": "r²SCAN+rVV10", "starting_structure": "a calculated one from the Open Quantum Materials Database"}, "ground_state": {"method": "r²SCAN+rVV10", "program": "our DFT code", "energy_above_hull_meV_per_atom": 91, "magnetic_order": "none"}, "notes_on_the_results": {"notes": ["Part of Sn 5p lies far down, among the s bands, which pull its lower mark down to −10.9 eV, and can pull its centre too, which comes out at −4.38 eV, so neither is given as a value.", "Within 1.5 eV of the Fermi level the density of states, per eV and atom and averaged over about 0.1 eV, is highest (1.13) at +0.45 eV. It stays above half of that from +0.08 to +0.62 eV. Within 1.5 eV of the Fermi level it is lowest (0.062) at −0.15 eV.", "The remaining notes are on the crystal's structure and ground state.", "Another structure of this formula, one built by analogy with a form of SnS₂, in space group P6_3mc, lies 48 meV per atom below the crystal.", "Spin–orbit coupling takes the ground state's density of states at the Fermi level from 0.17 to 0.23 per eV per atom."]}, "run_times": {"this_property": ["Our DFT code, r²SCAN+rVV10 single point with density of states (12 atoms, 5×5×5 k-mesh, 9×9×9 k-mesh for the density of states): 41 s on 16 vCPUs (AMD EPYC)."]}}